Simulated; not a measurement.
{"formula": "Mg3SiO4F2", "space_group": "Pnma", "property": "orbital make-up of the electronic states", "method": {"name": "r²SCAN, with Löwdin's projections of the states", "program": "our DFT code", "known_error": "In our tests on 61 crystals, our DFT code and VASP agreed within 0.05 eV on a centre and 1 point on a share nine times in ten, but another choice of orbitals often changes a share by 10 to 60% of itself, and typically moves a centre by 0.1 eV, or by 0.3 for an early metal's d and 0.7 for a metal's p."}, "notes": ["Our DFT code projects the states on free atoms' orbitals, made orthogonal by Löwdin's method, and our own script averages over energy, so counts and shares are approximate.", "A shell's centre is the mean energy of the middle 80% of its filled states, over all its element's atoms, and its marks are the means around their 10% and 90% points. Its count includes its share of the bonds, so a formally empty shell has one too.", "What a shell has below the lowest energy that is counted, as in the 2s bands of N, O and F, is left out, so its count can be short.", "Energies are from the valence-band top, and states are counted down to −12 eV. A shell may have gaps between its marks, so its centre is a mean and needn't be a level. Weight in a distant band can pull a mark far out, and the centre too.", "The shares of the highest filled and the lowest empty state are means over any states that are degenerate with them. Those within 0.3 eV can differ, since a flatter band nearby can outweigh that state.", "The remaining notes are on the crystal's structure and ground state.", "The gap in r²SCAN is typically 20 to 30% too narrow, by our tests."], "caution": "Some of these results are doubtful; see the notes after them.", "values": {"filled_shells": {"Si 3p": {"electrons_per_atom": 0.9, "centre_eV": -3.61, "lower_mark_eV": -4.7, "upper_mark_eV": -2.2}, "O 2p": {"electrons_per_atom": 5.3, "centre_eV": -2.01, "lower_mark_eV": -4.6, "upper_mark_eV": -0.4}, "F 2p": {"electrons_per_atom": 5.8, "centre_eV": -3.29, "lower_mark_eV": -4.5, "upper_mark_eV": -2.0}}, "shares_within_0.3_eV_of_the_valence_band_top_percent": {"O 2p": 96, "F 2p": 2, "the rest": 1}, "shares_within_0.3_eV_of_the_conduction_band_bottom_percent": {"O 2p": 2, "Si 3p": 1, "the rest": 96}, "shares_of_the_highest_filled_state_percent": {"O 2p": 98, "F 2p": 1, "the rest": 1}, "shares_of_the_lowest_empty_state_percent": {"Si 3p": 1, "O 2p": 1, "the rest": 98}}, "structure": {"cell": {"a": 10.248, "b": 8.718, "c": 4.707}, "sites": [["Mg", "4c", 0.0933, 0.25, 0.0065], ["Mg", "8d", 0.1328, 0.5698, 0.51], ["Si", "4c", 0.2802, 0.25, 0.5806], ["O", "4c", 0.279, 0.25, 0.2378], ["O", "4c", 0.4261, 0.25, 0.7226], ["O", "8d", 0.2086, 0.103, 0.7325], ["F", "8d", 0.0331, 0.0846, 0.2732]], "relaxed_in": "r²SCAN", "starting_structure": "a measured one from the Crystallography Open Database"}, "ground_state": {"method": "r²SCAN", "program": "our DFT code", "energy_above_hull_meV_per_atom": 0, "magnetic_order": "none"}, "notes_on_the_results": {"notes": ["The rest of the states lies in shells that aren't named, such as most elements' outer s, or in no orbital, as between the atoms. At the conduction-band bottom it is so large that the named shells are a poor description. Most metals' empty p shells aren't projected on, so their neighbours' counts and shares take in part of that weight."]}, "run_times": {"this_property": ["Our DFT code, r²SCAN single point with density of states (40 atoms, 54 k-points, 504-point k-mesh for the density of states): 48 s on 16 vCPUs (AMD EPYC)."]}}